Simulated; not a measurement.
{"formula": "AcMnIO6", "space_group": "P312", "property": "orbital make-up of the electronic states", "method": {"name": "r²SCAN, with Löwdin's projections of the states", "program": "our DFT code", "known_error": "In our tests on 61 crystals, our DFT code and VASP agreed within 0.05 eV on a centre and 1 point on a share nine times in ten, but another choice of orbitals often changes a share by 10 to 60% of itself, and typically moves a centre by 0.1 eV, or by 0.3 for an early metal's d and 0.7 for a metal's p."}, "notes": ["Our DFT code projects the states on free atoms' orbitals, made orthogonal by Löwdin's method, and our own script averages over energy, so counts and shares are approximate.", "A shell's centre is the mean energy of the middle 80% of its filled states, over all its element's atoms, and its marks are the means around their 10% and 90% points. Its count includes its share of the bonds, so a formally empty shell has one too.", "What a shell has below the lowest energy that is counted, as in the 2s bands of N, O and F, is left out, so its count can be short.", "Energies are from the valence-band top, and states are counted down to −12 eV. A shell may have gaps between its marks, so its centre is a mean and needn't be a level. Weight in a distant band can pull a mark far out, and the centre too.", "The shares of the highest filled and the lowest empty state are means over any states that are degenerate with them. Those within 0.3 eV can differ, since a flatter band nearby can outweigh that state.", "The d shell of Ac is wide enough to take in part of the neighbours' states, so its weight in the filled states can be too high.", "The f shell of Ac is empty in the free atom, so its count is mixed in from other states, and its weight in the filled states depends much on the projection.", "r²SCAN puts the empty f levels of Ac too low, so their share of the lowest empty states can be too high.", "These states are calculated without spin–orbit coupling, which would split I 5p.", "The remaining notes are on the crystal's structure and ground state.", "r²SCAN can choose the wrong magnetic order, or give one to a crystal that really has none."], "caution": "Some of these results are doubtful; see the notes after them.", "structure": {"cell": {"a": 5.399, "c": 5.245}, "sites": [["Mn", "1a", 0, 0, 0], ["Ac", "1d", "1/3", "2/3", 0.5], ["I", "1e", "2/3", "1/3", 0], ["O", "6l", 0.3712, 0.0561, 0.7945]], "relaxed_in": "r²SCAN", "starting_structure": "a calculated one from the Alexandria database"}, "values": {"filled_shells": {"Mn 3d": {"electrons_per_atom": 5.2, "centre_eV": -1.9, "lower_mark_eV": -4.8, "upper_mark_eV": -0.1}, "Ac 6d": {"electrons_per_atom": 0.9, "centre_eV": -4.97, "lower_mark_eV": -8.0, "upper_mark_eV": -3.0}, "Ac 5f": {"electrons_per_atom": 0.4, "centre_eV": -4.36, "lower_mark_eV": -7.4, "upper_mark_eV": -2.7}, "I 5p": {"electrons_per_atom": 1.4, "centre_eV": -8.07, "lower_mark_eV": -8.3, "upper_mark_eV": -7.3}, "O 2p": {"electrons_per_atom": 4.8, "centre_eV": -4.35, "lower_mark_eV": -7.3, "upper_mark_eV": -2.7}}, "shares_within_0.3_eV_of_the_valence_band_top_percent": {"Mn 3d": 64, "O 2p": 31, "Ac 6d": 1, "I 5p": 1, "the rest": 4}, "shares_within_0.3_eV_of_the_conduction_band_bottom_percent": {"O 2p": 38, "Mn 3d": 6, "Ac 5f": 3, "Ac 6d": 1, "the rest": 51}, "shares_of_the_highest_filled_state_percent": {"Mn 3d": 63, "O 2p": 33, "Ac 5f": 1, "Ac 6d": 1, "the rest": 3}, "shares_of_the_lowest_empty_state_percent": {"O 2p": 34, "Mn 3d": 7, "Ac 5f": 3, "Ac 6d": 1, "the rest": 55}}, "ground_state": {"method": "r²SCAN", "program": "our DFT code", "energy_above_hull_meV_per_atom": 153, "magnetic_order": "antiferromagnetic"}, "notes_on_the_results": {"notes": ["The rest of the states lies in shells that aren't named, such as most elements' outer s, or in no orbital, as between the atoms. At the conduction-band bottom it is so large that the named shells are a poor description. Most metals' empty p shells aren't projected on, so their neighbours' counts and shares take in part of that weight.", "The remaining notes are on the crystal's structure and ground state.", "Without a U, the gap in r²SCAN of a compound with moments on an open d shell can be several times too narrow."]}, "run_times": {"this_property": ["Our DFT code, r²SCAN single point with density of states (18 atoms, 150 k-points, 768-point k-mesh for the density of states, spin-polarised): 5.4 min on 16 vCPUs (Intel Xeon)."]}}